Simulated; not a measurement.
{"formula": "TlAs2O6", "space_group": "P-31m", "property": "spin–orbit splittings at the band edges", "method": {"name": "r²SCAN with spin–orbit coupling", "program": "dft", "known_error": "In our tests on 11 semiconductors with no atom heavier than tellurium, r²SCAN's split-off energies were typically 5% under the measured ones (in Carrier and Wei, arXiv:cond-mat/0403409), while its gaps are usually too narrow, and its spin splittings have had only one test against measurement (Sakano et al., arXiv:1205.3005)."}, "notes": ["The bands, and so the gap, were made self-consistent with spin–orbit coupling, with no atom moved.", "The crystal has an inversion, which with time reversal keeps every level twofold, so no band's spins are split.", "Coordinates of k are in the reciprocal axes of the conventional cell.", "The remaining notes are on the crystal's structure and ground state.", "The gap in r²SCAN is typically 20 to 30% too narrow, by our tests."], "structure": {"cell": {"a": 4.868, "c": 11.154}, "sites": [["Tl", "1a", 0, 0, 0], ["Tl", "1b", 0, 0, 0.5], ["As", "4h", "1/3", "2/3", 0.2201], ["O", "6k", 0.3749, 0, 0.1227], ["O", "6k", 0.3809, 0, 0.6935]], "relaxed_in": "r²SCAN", "starting_structure": "a calculated one from the Open Quantum Materials Database"}, "values": {"r²SCAN_gap_without_the_coupling_eV": 1.52, "r²SCAN_gap_with_the_coupling_eV": 1.51, "valence_top_at": "near k = (0.51, −0.01, 0.01)", "conduction_bottom_at": "A", "valence_spin_splitting_meV": 0, "valence_spin_splitting_coefficient_α_eV_Å": 0, "conduction_spin_splitting_meV": 0, "conduction_spin_splitting_coefficient_α_eV_Å": 0}, "ground_state": {"method": "r²SCAN", "program": "dft", "energy_above_hull_meV_per_atom": 0, "magnetic_order": "none"}, "notes_on_the_results": {"notes": ["Without the coupling, neither edge is a threefold level that lies clear of the other bands, so no split-off energy is given."]}, "run_times": {"this_property": ["r²SCAN+SOC single point with band energies (18 atoms, 48 k-points, with a search for the band edges over many further k-points): 12 s on 16 vCPUs (AMD EPYC)."]}}